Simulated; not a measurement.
{"title": "First ligand exchange, on amorphous Ta₂O₅ with 4.7 OH per nm²: Zr(NMe₂)₄ binds at O–H and loses NMe₂ as HNMe₂", "sort": "first ligand exchange", "process": "Steps of this sort occur in a precursor's half-cycle of atomic layer deposition. These molecules and this surface are one of many combinations that were calculated for comparison, and need not be a working process.", "equation": "O–H* + Zr(NMe₂)₄ → O–Zr(NMe₂)₃* + HNMe₂", "notation": "A star marks what is bound to the surface. NMe₂ is dimethylamido.", "surface": "amorphous Ta₂O₅ with 4.7 OH per nm²", "molecules": ["Zr(NMe₂)₄, tetrakis(dimethylamido)zirconium (TDMAZ)", "HNMe₂, dimethylamine"], "series": [{"series": "on several surfaces: Zr(NMe₂)₄ binds at X–H and loses NMe₂ as HNMe₂", "what_changes": "the surface", "here": "amorphous Ta₂O₅ with 4.7 OH per nm²"}, {"series": "on amorphous Ta₂O₅ with 4.7 OH per nm²: M(NMe₂)₄ binds at O–H and loses NMe₂ as HNMe₂", "what_changes": "the central atom M", "here": "Zr"}, {"series": "on amorphous Ta₂O₅ with 4.7 OH per nm²: ZrL₄ binds at O–H and loses L as HL", "what_changes": "the ligand L", "here": "NMe₂"}, {"series": "on amorphous Ta₂O₅ with 4.7 OH per nm²: a precursor of Zr binds at O–H and loses NMe₂ as HNMe₂", "what_changes": "the rest of the precursor", "here": "Zr(NMe₂)₄"}, {"series": "on amorphous Ta₂O₅ with 4.7 OH per nm²: Zr(NMe₂)₄ loses one NMe₂ after another, the first as it arrives from the gas", "what_changes": "the number of ligands already lost", "here": 0}], "method": {"slab": "The slab was cut from a glass that the learned potential PET-MAD-S 1.6 quenched from the melt, and that r²SCAN+rVV10 relaxed to zero stress. Its lower part is held, and carries three split water molecules. That potential placed the water, and annealed the slab, and r²SCAN+rVV10 then chose among several forms. This is one patch of 1.3 nm² of one glass, whose sites differ from each other and from other patches'. For this record DFT relaxed all but the 49 held atoms of the slab's 102 (Ta₂₄H₁₂O₆₆), in a periodic cell of 11.13 by 11.42 Å at 92° (1.27 nm²) that is 32.5 Å high.", "dft": "Plane-wave PAW DFT in our DFT code, with a cutoff of 540 eV (around which the plane waves fade out), the Γ point alone, Gaussian smearing of 0.01 eV and a dipole correction. Each gas is one molecule in a box, at the same cutoff. Structures were converged on r²SCAN+rVV10's own forces, to 0.03 eV/Å unless a doubt says otherwise, by our optimiser, in which a learned potential only chooses the next point. Each energy is then a single point with a search for lower electronic states, magnetic ones included. The values in HSE06-D3(BJ), rev-vdW-DF2, RPBE and ωB97M-V are such single points on r²SCAN+rVV10's structures, and not those methods' own minima or saddles. RPBE has no dispersion term, so can put a state that dispersion binds, as it does a large adsorbed molecule, far too high.", "search": "Paths were searched with the potential PET-MAD (PET-MAD-S 1.6, learned from r²SCAN without spin), with D3(BJ) added. From 32 choices of reacting atoms it relaxed 207 poses with the bonds half made, tried to climb from 33 of them to saddles, and drove the bonds from 20 other starts, and found 30 paths, repeats included. The choices were of these sorts: at an OH bonded to one Ta, with that group's own hydrogen; at an OH bonded to two Ta, with that group's own hydrogen; at an OH bonded to one Ta, with the proton of a neighbour, an OH bonded to one Ta; at an OH bonded to one Ta, with the proton of a neighbour, an OH bonded to two Ta; at an OH bonded to two Ta, with the proton of a neighbour, an OH bonded to one Ta; at an OH bonded to two Ta, with that group's own hydrogen, from a start that also touches an O atom bonded to two Ta; at an OH bonded to two Ta, with that group's own hydrogen, from a start that also touches an OH bonded to one Ta; at an OH bonded to one Ta, with that group's own hydrogen, from a start that also touches an OH bonded to two Ta; and 1 more. A second learned potential made 181 further searches for saddles and relaxed 200 poses of the adsorbed gas. The path that is given began as the second potential's proposal. 7 of the lowest paths were then tried in DFT. The record gives one that runs downhill from the gas if there is one, and otherwise the lowest, preferring those without side reactions. Each saddle has a negative curvature in DFT, and was followed down on both sides. A lower path, or another reaction altogether, may exist. Any barrier between the gas and the path's start wasn't searched for in DFT.", "zero_point_terms": "They are harmonic, from the vibrations of 19 atoms at and around the reacting bonds, with all the others held. Each is for r²SCAN+rVV10's own states, and needn't suit a method whose value is between others. None is given for a value whose free molecule isn't wholly among those atoms.", "warnings": "The optimiser's points go through the program's interface for dynamics, which can warn of a trajectory's energy whenever the search jumps to an unrelated structure. A real change of electronic state at a given structure shows against its single point, and is then listed as a doubt."}, "known_errors": ["This sort of step missed our check against measurements. Against 4 measured apparent activation energies, of silanes with silica's OH and of water with Al–CH₃, with zero-point terms added, r²SCAN+rVV10 was off by 0.27 eV on average (31% of their mean size), and too low in 2. On the same structures the error was 0.26 eV (30%) in HSE06-D3(BJ), 0.28 eV (33%) in rev-vdW-DF2, 0.48 eV (56%) in RPBE. Of 5 differences over 0.3 eV between those cases, r²SCAN+rVV10 had the right sign in 3, and was off by 0.45 eV (55%) on average. One reference was measured in supercritical CO₂, and one is our slope through two measured rates. No barrier of a metal precursor, or on a nitride, was checked. As a rough test of energies, one molecule's ligand exchanges in r²SCAN+rVV10 released this share of a whole cycle's measured heat, which includes the film's condensation: 72% for Al₂O₃.", "In 97 random steps of this kind, searched with one potential, a second search with twice the tries found a path more than 0.1 eV lower, or one with no barrier, in 16, where barriers averaged 0.9 eV. Three slower ones hadn't ended, and neither search can find a mechanism that wasn't among its routes.", "On our structures, mostly of non-metals, VASP's single points repeated 133 of r²SCAN+rVV10's barriers to 0.008 eV on average (1% of their mean size), and 159 reaction energies to 0.012 eV (1%). A finer k-mesh moved such values by under 0.01 eV on average (under 1%), and by 0.17 eV at most.", "Energies are electronic ones, extrapolated to no smearing, with no zero-point, thermal or entropy terms and no spin–orbit coupling. They hold for this slab and coverage, and the slab's size wasn't varied for this case."], "doubts": ["Some of these results are doubtful; see the notes after them."], "reacting_bonds": {"site_and_mechanism": "at an OH bonded to one Ta, with the proton of a neighbour, an OH bonded to one Ta", "bonds_to_form": ["H98–N114", "Zr103–O100"], "bonds_to_break": ["O97–H98"], "bonds_free_to_break_or_stay": ["Zr103–N114"]}, "outcome": "One saddle was found on the path. The path's largest rise is from the path's end to the products apart.", "values": [{"quantity": "barrier", "definition": "The energy of the saddle less that of the path's start.", "eV": {"r²SCAN+rVV10": 0.03, "HSE06-D3(BJ)": 0.08, "rev-vdW-DF2": 0.05, "RPBE": 0.14, "ωB97M-V": 0.06}, "agreement": "The slab's 4 methods with dispersion span 0.05 eV.", "zero_point_term_to_add_eV": {"r²SCAN+rVV10": -0.03}}, {"quantity": "saddle's energy from the gas", "definition": "The energy of the saddle less that of the reactants apart. It's negative where the saddle lies below the gas's level.", "eV": {"r²SCAN+rVV10": -1.63, "HSE06-D3(BJ)": -1.63, "rev-vdW-DF2": -1.37, "RPBE": 0.47, "ωB97M-V": -1.55}, "agreement": "The slab's 4 methods with dispersion agree on the sign, and span 0.26 eV, or 16% of r²SCAN+rVV10's value. RPBE, without dispersion, has the opposite sign to r²SCAN+rVV10."}, {"quantity": "reverse barrier", "definition": "The energy of the saddle less that of the path's end.", "eV": {"r²SCAN+rVV10": 0.56, "HSE06-D3(BJ)": 0.56, "rev-vdW-DF2": 0.54, "RPBE": 0.55, "ωB97M-V": 0.66}, "agreement": "The slab's 4 methods with dispersion span 0.12 eV, or 21% of r²SCAN+rVV10's value.", "zero_point_term_to_add_eV": {"r²SCAN+rVV10": -0.14}}, {"quantity": "largest rise", "definition": "Each method's own largest rise from one state to a later one, between the reactants and the products, among the states that it calculated. In r²SCAN+rVV10 it's from the path's end to the products apart.", "eV": {"r²SCAN+rVV10": 0.41, "HSE06-D3(BJ)": 0.32, "rev-vdW-DF2": 0.35, "RPBE": 0.47, "ωB97M-V": 0.47}, "agreement": "The slab's 4 methods with dispersion span 0.15 eV, or 37% of r²SCAN+rVV10's value.", "zero_point_term_to_add_eV": {"r²SCAN+rVV10": -0.08}}, {"quantity": "adsorption energy", "definition": "The energy of the path's start less that of the reactants apart. It's negative where the gas binds, before it reacts. Only places near the reacting sites were searched.", "eV": {"r²SCAN+rVV10": -1.66, "HSE06-D3(BJ)": -1.71, "rev-vdW-DF2": -1.41, "RPBE": 0.33, "ωB97M-V": -1.61}, "agreement": "The slab's 4 methods with dispersion agree on the sign, and span 0.30 eV, or 18% of r²SCAN+rVV10's value. RPBE, without dispersion, has the opposite sign to r²SCAN+rVV10."}, {"quantity": "reaction energy", "definition": "The energy of the products apart less that of the reactants apart. It's negative where the step releases energy. The surface after was relaxed from this path's end, and may not be in its lowest form.", "eV": {"r²SCAN+rVV10": -1.78, "HSE06-D3(BJ)": -1.88, "rev-vdW-DF2": -1.56, "RPBE": -0.58, "ωB97M-V": -1.74}, "agreement": "The slab's 4 methods with dispersion agree on the sign, and span 0.32 eV, or 18% of r²SCAN+rVV10's value. RPBE, without dispersion, has the same sign as r²SCAN+rVV10."}, {"quantity": "reaction energy before anything leaves", "definition": "The energy of the path's end less that of the reactants apart.", "eV": {"r²SCAN+rVV10": -2.19, "HSE06-D3(BJ)": -2.19, "rev-vdW-DF2": -1.91, "RPBE": -0.08, "ωB97M-V": -2.21}, "agreement": "The slab's 4 methods with dispersion agree on the sign, and span 0.30 eV, or 14% of r²SCAN+rVV10's value. RPBE, without dispersion, has the same sign as r²SCAN+rVV10."}, {"quantity": "desorption energy of what leaves", "definition": "The energy of the products apart less that of the path's end. It includes the surface's relaxation afterwards, and no barrier to it was searched for.", "eV": {"r²SCAN+rVV10": 0.41, "HSE06-D3(BJ)": 0.32, "rev-vdW-DF2": 0.35, "RPBE": -0.49, "ωB97M-V": 0.47}, "agreement": "The slab's 4 methods with dispersion agree on the sign, and span 0.15 eV, or 37% of r²SCAN+rVV10's value. RPBE, without dispersion, has the opposite sign to r²SCAN+rVV10.", "zero_point_term_to_add_eV": {"r²SCAN+rVV10": -0.08}}], "notes": ["In the potential, 1 of the 30 paths that were found reached the product with no saddle.", "No rate is given, since the barrier or the vibrations that were calculated don't support one."], "states": {"about": "All of these are r²SCAN+rVV10's, unless a key names another method. An atom's number is its place in the cell, and a bonded neighbour is any atom within about 1.3 times the sum of the covalent radii, which at a saddle can be a mere contact. Energies count from the surface before the step, with any arriving gas far away. An imaginary wavenumber is from DFT's curvature along a direction that the optimiser's model gave, so its size is a lower limit. Stiff vibrations are the harmonic ones above 1300 cm⁻¹, of the atoms around the reacting bonds alone. A slab's gap and edges are those of the whole thin slab at its k-points, surface states and underside included, so they aren't the material's own. Where a molecule has no bound empty level, its LUMO is a state of its box. The dipole is the whole cell's, and is positive where its positive end is on top.", "in_order": [{"state": "the surface before the step", "is": "a minimum", "lengths_Å": {"O97–H98": 0.96}, "stiff_vibrations_per_cm": [3520, 3849], "bonded_neighbours_Å": {"O97": "H98 0.96, Ta76 1.98", "H98": "O97 0.96", "O100": "H101 0.98, Ta83 1.90"}, "bader_charges_e": {"O97": -1.21, "H98": 0.58, "O100": -1.2}, "gap_eV": {"r²SCAN+rVV10": 3.77, "HSE06-D3(BJ)": 4.87}, "band_edges_from_the_vacuum_eV": {"r²SCAN+rVV10": {"highest_filled": -6.63, "lowest_empty": -2.87}, "HSE06-D3(BJ)": {"highest_filled": -7.41, "lowest_empty": -2.54}}, "dipole_e_Å": 0.37}, {"state": "the arriving gas", "is": "a molecule of ZrC₈H₂₄N₄", "lengths_Å": {"Zr103–N114": 2.06}, "bonded_neighbours_Å": {"Zr103": "N132 2.06, N114 2.06, N123 2.06, N105 2.06", "N114": "C113 1.44, C115 1.45, Zr103 2.06"}, "bader_charges_e": {"Zr103": 2.36, "N114": -1.26}, "homo_lumo_gap_eV": {"r²SCAN+rVV10": 4.14, "HSE06-D3(BJ)": 4.75}}, {"state": "the path's start", "is": "a minimum", "energy_eV": -1.66, "lengths_Å": {"H98–N114": 2.15, "Zr103–O100": 2.24, "O97–H98": 0.97, "Zr103–N114": 2.22}, "bonded_neighbours_Å": {"O97": "H98 0.97, Ta76 1.91", "H98": "O97 0.97", "O100": "H101 0.99, Ta83 2.01, Zr103 2.24", "Zr103": "N123 2.07, N105 2.07, N132 2.12, N114 2.22, O100 2.24", "N114": "C113 1.45, C115 1.46, Zr103 2.22"}, "bader_charges_e": {"O97": -1.2, "H98": 0.61, "O100": -1.3, "Zr103": 2.43, "N114": -1.24, "sum over the atoms from the gas": 0.14}, "gap_eV": {"r²SCAN+rVV10": 2.05, "HSE06-D3(BJ)": 2.96}, "dipole_e_Å": 0.53}, {"state": "the saddle", "is": "a saddle", "energy_eV": -1.63, "lengths_Å": {"H98–N114": 1.58, "Zr103–O100": 2.22, "O97–H98": 1.06, "Zr103–N114": 2.26}, "angles_deg": {"O97–H98–N114": 170, "Zr103–N114–H98": 123, "N114–Zr103–O100": 72}, "imaginary_wavenumber_per_cm": 52, "bonded_neighbours_Å": {"O97": "H98 1.06, Ta76 1.87", "H98": "O97 1.06", "O100": "H101 0.97, Ta83 2.05, Zr103 2.22", "Zr103": "N105 2.07, N123 2.08, N132 2.12, N114 2.26, O100 2.22", "N114": "C113 1.46, C115 1.46, Zr103 2.26"}, "bader_charges_e": {"O97": -1.2, "H98": 0.6, "O100": -1.28, "Zr103": 2.43, "N114": -1.21}, "gap_eV": {"r²SCAN+rVV10": 2.06, "HSE06-D3(BJ)": 2.98}, "dipole_e_Å": 0.49}, {"state": "the path's end", "is": "a minimum", "energy_eV": -2.19, "lengths_Å": {"H98–N114": 1.03, "Zr103–O100": 2.17, "O97–H98": 1.83, "Zr103–N114": 2.41}, "bonded_neighbours_Å": {"O97": "Ta76 1.80", "H98": "N114 1.03", "O100": "H101 1.01, Ta83 2.09, Zr103 2.17", "Zr103": "N105 2.05, N132 2.08, N123 2.09, N114 2.41, O100 2.17, C104 2.88", "N114": "H98 1.03, C113 1.47, C115 1.48, Zr103 2.41"}, "bader_charges_e": {"O97": -1.12, "H98": 0.46, "O100": -1.32, "Zr103": 2.44, "N114": -1.15}, "gap_eV": {"r²SCAN+rVV10": 2.71, "HSE06-D3(BJ)": 3.65}, "dipole_e_Å": 0.94}, {"state": "the surface after the step", "is": "a minimum", "lengths_Å": {"Zr103–O100": 1.99}, "stiff_vibrations_per_cm": [3683], "bonded_neighbours_Å": {"O97": "H101 0.97, Ta76 1.91", "O100": "Ta83 1.93, Zr103 1.99", "Zr103": "O100 1.99, O84 2.71, N123 2.04, N105 2.05, N132 2.10"}, "bader_charges_e": {"O97": -1.18, "O100": -1.24, "Zr103": 2.43}, "gap_eV": {"r²SCAN+rVV10": 2.37, "HSE06-D3(BJ)": 3.3}, "band_edges_from_the_vacuum_eV": {"r²SCAN+rVV10": {"highest_filled": -4.85, "lowest_empty": -2.48}, "HSE06-D3(BJ)": {"highest_filled": -5.47, "lowest_empty": -2.17}}, "dipole_e_Å": 0.65, "other_bonds_since_the_reactants": "O84–Zr103 and O97–H101 formed, and O100–H101 parted"}, {"state": "the leaving gas", "is": "a molecule of C₂H₇N", "lengths_Å": {"H98–N114": 1.01}, "bonded_neighbours_Å": {"H98": "N114 1.01", "N114": "H98 1.01, C113 1.45, C115 1.45"}, "bader_charges_e": {"H98": 0.34, "N114": -1.03}, "homo_lumo_gap_eV": {"r²SCAN+rVV10": 5.15, "HSE06-D3(BJ)": 5.61}}]}, "structures": {"about": "Positions in Å of the reacting groups and the atoms that hold them, with the vacuum along +z. The slab is periodic in its plane, so two bonded atoms may be printed a cell apart. The minima and saddles are r²SCAN+rVV10's.", "the path's start": "Ta76 1.72 5.78 14.11; Ta83 4.07 8.57 15.02; O97 2.28 5.12 15.81; H98 2.63 5.42 16.67; O100 3.52 8.12 16.90; H101 3.15 7.21 17.06; Zr103 4.24 8.05 19.02; C104 6.71 6.68 18.13; N105 6.25 8.01 18.50; C106 7.35 8.80 19.02; H107 7.45 6.73 17.32; H108 7.17 6.15 18.97; H109 5.87 6.07 17.76; H110 7.76 8.38 19.95; H111 7.03 9.83 19.22; H112 8.18 8.82 18.31; C113 3.27 5.04 19.20; N114 2.93 6.32 18.60; C115 1.50 6.59 18.76; H116 2.73 4.21 18.72; H117 4.34 4.84 19.10; H118 3.02 5.01 20.27; H119 1.25 7.58 18.35; H120 1.18 6.57 19.81; H121 0.88 5.87 18.21; C122 5.58 7.00 21.78; N123 4.50 7.57 21.01; C124 3.29 7.68 21.80; H125 6.48 6.90 21.16; H126 5.33 6.00 22.17; H127 5.84 7.63 22.65; H128 2.47 8.12 21.20; H129 2.94 6.71 22.17; H130 3.43 8.34 22.67; C131 3.92 10.81 20.49; N132 3.71 10.09 19.23; C133 2.63 10.73 18.47; H134 4.71 10.33 21.07; H135 4.21 11.85 20.29; H136 3.01 10.83 21.10; H137 2.46 10.21 17.53; H138 1.69 10.74 19.05; H139 2.88 11.77 18.24", "the saddle": "Ta76 1.74 5.78 14.14; Ta83 4.08 8.58 14.96; O97 2.34 5.25 15.84; H98 2.67 5.47 16.82; O100 3.35 8.03 16.80; H101 2.83 7.22 16.66; Zr103 4.12 7.76 18.86; C104 6.73 6.58 18.08; N105 6.15 7.85 18.49; C106 7.14 8.68 19.14; H107 7.51 6.72 17.31; H108 7.20 6.05 18.92; H109 5.97 5.92 17.65; H110 7.53 8.21 20.05; H111 6.73 9.66 19.40; H112 8.02 8.84 18.48; C113 3.37 4.66 18.92; N114 2.93 5.91 18.31; C115 1.54 6.17 18.69; H116 2.81 3.80 18.52; H117 4.43 4.48 18.68; H118 3.26 4.66 20.01; H119 1.21 7.15 18.33; H120 1.39 6.14 19.78; H121 0.85 5.43 18.25; C122 5.23 6.56 21.57; N123 4.16 7.24 20.87; C124 3.01 7.43 21.72; H125 6.09 6.42 20.92; H126 4.92 5.57 21.94; H127 5.56 7.14 22.45; H128 2.22 7.97 21.19; H129 2.59 6.48 22.08; H130 3.27 8.03 22.62; C131 3.82 10.43 20.43; N132 3.57 9.78 19.15; C133 2.52 10.51 18.44; H134 4.59 9.90 20.99; H135 4.16 11.47 20.28; H136 2.92 10.47 21.05; H137 2.31 10.05 17.47; H138 1.59 10.54 19.02; H139 2.82 11.55 18.26", "the path's end": "Ta76 1.75 5.75 14.18; Ta83 4.06 8.53 14.93; O97 2.40 5.42 15.83; H98 2.96 5.43 17.57; O100 3.39 7.73 16.74; H101 2.95 6.87 16.44; Zr103 4.11 7.80 18.79; C104 6.62 6.55 18.11; N105 6.15 7.87 18.51; C106 7.21 8.67 19.08; H107 7.37 6.62 17.31; H108 7.08 6.01 18.95; H109 5.80 5.94 17.71; H110 7.59 8.22 20.01; H111 6.87 9.68 19.29; H112 8.07 8.72 18.40; C113 3.37 4.60 19.39; N114 2.92 5.73 18.56; C115 1.49 6.00 18.77; H116 2.81 3.69 19.15; H117 4.43 4.41 19.21; H118 3.24 4.85 20.44; H119 1.16 6.80 18.10; H120 1.32 6.30 19.81; H121 0.88 5.12 18.55; C122 5.24 6.71 21.56; N123 4.17 7.35 20.82; C124 3.01 7.52 21.67; H125 6.11 6.57 20.92; H126 4.95 5.73 21.96; H127 5.55 7.32 22.42; H128 2.21 8.04 21.14; H129 2.60 6.56 22.03; H130 3.25 8.11 22.56; C131 3.68 10.48 20.33; N132 3.46 9.75 19.09; C133 2.46 10.44 18.28; H134 4.43 9.99 20.95; H135 4.02 11.51 20.13; H136 2.75 10.56 20.92; H137 2.25 9.88 17.36; H138 1.53 10.56 18.84; H139 2.81 11.44 17.99"}, "notes_on_the_results": {"doubts": ["By the surface after the step, O100–H101 parted too. The equation doesn't show that, and the energies include it.", "Another proposed path, which might be lower, came to nothing in DFT. The path has a hump, at which no saddle was found.", "One of the potential's lowest adsorbed complexes reacted as DFT relaxed it, by this step or another, so there may be a way with no barrier, or a deeper well before the saddle."]}, "run_times": ["search for the step's paths with the learned potential PET-MAD and D3(BJ) (139 atoms): 7,154 s on 16 vCPUs (AMD EPYC).", "first guesses at the step's saddles with the learned potential PET-MAD and D3(BJ) (139 atoms): 1,129 s on 16 vCPUs (AMD EPYC).", "searches for saddles and their ends with a learned potential, and not DFT, 3 runs (139 atoms): 33 to 366 s each on one shared H100.", "turning groups about their bonds, with no energies: 3 s on 4 vCPUs (AMD EPYC).", "relaxations with a learned potential, and not DFT, 2 runs (129 to 139 atoms): 51 to 96 s each on one shared H100.", "checks of the proposed structures with the learned potential PET-MAD and D3(BJ), 2 runs (139 atoms): 64 to 805 s each on 8 vCPUs (AMD EPYC, Intel Xeon).", "r²SCAN+rVV10 relaxation in our DFT code, with the learned potential PET-MAD choosing the steps, 10 runs (102 to 139 atoms): 83 to 845 s each on 16 vCPUs (AMD EPYC, Intel Xeon).", "r²SCAN+rVV10 single point in our DFT code, with a search for lower electronic states, 13 runs (102 to 139 atoms): 122 to 417 s each on 16 vCPUs (AMD EPYC, AMD EPYC 9755, Intel Xeon, Intel Xeon 6975P-C).", "r²SCAN+rVV10 relaxation of a molecule in our DFT code, with the learned potential PET-MAD choosing the steps (37 atoms): 56 s on 16 vCPUs (AMD EPYC).", "r²SCAN+rVV10 single point of a molecule in our DFT code, with a search for lower electronic states (37 atoms): 48 s on 16 vCPUs (AMD EPYC).", "r²SCAN+rVV10 search for saddles and their ends in our DFT code, with the learned potential PET-MAD choosing the steps (139 atoms): 14,939 s on 16 vCPUs (Intel Xeon).", "search for the lowest product with the learned potential PET-MAD and D3(BJ) (139 atoms): 804 s on 16 vCPUs (AMD EPYC).", "r²SCAN+rVV10 relaxation of a molecule in our DFT code, with the learned potential PET-MAD choosing the steps, 2 runs (10 atoms): 29 to 81 s each on 8 vCPUs (AMD EPYC, Intel Xeon).", "r²SCAN+rVV10 single point of a molecule in our DFT code, with a search for lower electronic states, 2 runs (10 atoms): 22 to 35 s each on 8 vCPUs (AMD EPYC).", "rev-vdW-DF2 single point of a molecule in our DFT code, with a search for lower electronic states (37 atoms): 21 s on 16 vCPUs (AMD EPYC).", "RPBE single point of a molecule in our DFT code, with a search for lower electronic states (37 atoms): 14 s on 16 vCPUs (AMD EPYC).", "HSE06-D3(BJ) single point of a molecule in our DFT code, with a search for lower electronic states (37 atoms): 14 s on one H200.", "ωB97M-V single point of a molecule in our DFT code, with a search for lower electronic states (37 atoms): 23 s on one H200.", "rev-vdW-DF2 single point of a molecule in our DFT code, with a search for lower electronic states (10 atoms): 16 s on 8 vCPUs (AMD EPYC).", "RPBE single point of a molecule in our DFT code, with a search for lower electronic states (10 atoms): 7 s on 8 vCPUs (AMD EPYC).", "HSE06-D3(BJ) single point of a molecule in our DFT code, with a search for lower electronic states (10 atoms): 19 s on 8 vCPUs (AMD EPYC).", "ωB97M-V single point of a molecule in our DFT code, with a search for lower electronic states (10 atoms): 49 s on 8 vCPUs (AMD EPYC).", "rev-vdW-DF2 single point in our DFT code, with a search for lower electronic states (102 atoms): 154 s on 16 vCPUs (Intel Xeon).", "RPBE single point in our DFT code, with a search for lower electronic states (102 atoms): 87 s on 16 vCPUs (Intel Xeon).", "HSE06-D3(BJ) single point in our DFT code, with a search for lower electronic states (102 atoms): 922 s on 16 vCPUs (Intel Xeon).", "ωB97M-V single point in our DFT code, with a search for lower electronic states (102 atoms): 2,367 s on 16 vCPUs (Intel Xeon).", "rev-vdW-DF2 single points on 4 structures in our DFT code, with a search for lower electronic states (139 atoms): 378 s on 16 vCPUs (Intel Xeon).", "RPBE single points on 4 structures in our DFT code, with a search for lower electronic states (139 atoms): 247 s on 16 vCPUs (AMD EPYC).", "HSE06-D3(BJ) single points on 4 structures in our DFT code, with a search for lower electronic states (139 atoms): 106 s on one H100.", "ωB97M-V single points on 4 structures in our DFT code, with a search for lower electronic states (139 atoms): 224 s on one H100.", "r²SCAN+rVV10 force constants by finite differences in our DFT code, 6 runs (37 to 139 atoms): 503 to 2,247 s each on 16 vCPUs (AMD EPYC, Intel Xeon).", "r²SCAN+rVV10 force constants by finite differences in our DFT code (10 atoms): 170 s on 8 vCPUs (AMD EPYC)."]}